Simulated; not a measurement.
{"film": "amorphous In–Ga–Zn oxide (In:Ga:Zn = 1:1:2)", "defect": "an oxygen vacancy", "method": "Plane-wave PAW DFT in VASP 6.6.1, with the potentials In_d, Ga_d_GW, Zn, O and H, at 450 eV, in a periodic amorphous cell of about 72 metal atoms, made self-consistent at the one k-point (¼, ¼, ¼). Each run begins with a rough one in PBEsol, which in a charged cell gives a BRMIX warning, as it starts from neutral atoms. Every run is a single point at a structure that r²SCAN relaxed in our DFT code, in a cell that a learned potential had quenched. A defect's structure is a minimum from a search about one site. It needn't be the lowest there, nor its charge the stable one. The cell has one defect for about 100 O, and a uniform background cancels any charge. Its O are matched to the perfect film's by the least movement, which also names any vacant site, and a distance from the defect is from the nearest of that site and its H. The O K edge is the absorption of X-rays by one O's 1s electron, in the dipole approximation, as the mean of three polarisations. The cell is made self-consistent, without spin, with a whole 1s electron or half of one taken from that O and from the cell, in the meta-GGA r²SCAN or LAK. With that density held, the empty levels are found at four special k-points. A line's energy is its level, plus the cost in total energy of the whole hole in the same functional, plus one constant for each method, which puts crystalline ZnO's highest peak at 537.6 eV, the median of seven published spectra, which span 1.1 eV. Lines are Gaussians, 1 eV wide at half height, and there are no vibrations or excitations of a second electron. Everything is for 528 to 548 eV. The edge is where the cross-section first reaches 0.25 Mb, the mean energy is weighted by it, and a peak is a maximum that stands out by 3% of the highest. An initial-state shift is the depth of r²SCAN's 1s level with no hole, less the mean in the perfect cell. For that, the levels of the half of the atoms that lie furthest from the defect are aligned with the perfect cell's. The O is the hydroxyl's, or at a vacancy the one within 4 Å whose level the vacancy changes most, up or down. It's compared with the O at the same site of the perfect film. A film's spectrum would be the mean over all its O. In, Ga and Zn count as bonded to O within 2.65, 2.35 and 2.5 Å, and to H within 2.45, 2.2 and 2.25, and H to O within 1.3.", "film's_making": "The film is modelled by 8 cubic, periodic and stoichiometric cells of 162 atoms, with no surface and no hydrogen of their own. A learned potential cooled each from a melt, at 30 K/ps from 1,900 to 700 K, at no pressure. Most compositions were cooled more slowly, but those like this one then tend to crystallise. r²SCAN relaxed the cells to zero pressure, though a cube keeps a shear stress of about 1 GPa, and aged them: it put a vacancy (neutral, and +2) or a proton at each O, or a hydride beside each metal atom, relaxed, undid that and relaxed again, and kept any form that was over 0.04 eV lower with no O–O or metal–metal bond. A wider search can still find lower ones. A sputtered or ALD film isn't made so, and its structure may differ.", "known_errors": "At three sites in r²SCAN with a whole hole, a 3×3×3 mesh in place of the four k-points changed the cross-section by 1% on average, and moved the edge and peaks by at most 0.1 eV, though a faint peak can come or go. No larger cell was tried, and no second code has repeated a spectrum.", "lab_check": "Six measured peaks of crystalline β-Ga₂O₃, In₂O₃ and Mg(OH)₂ were compared with our nearest ones. On the scale that we had fixed beforehand, from the highest peaks of ZnO and MgO, r²SCAN's with a whole hole were 1.0 eV off on average, or 30% of the peaks' spacing, which misses our bar of 15%. That matched different peaks of MgO, so after seeing the spectra we set the scale here on ZnO alone. On it the miss is 0.5 eV (15%) with a whole hole in either functional, which is no fresh test. Half a hole does as well on the oxides, but gives no separate first peak in the hydroxide. The heights weren't checked, and we found no measured spectrum of a film like these or of a defect.", "series": "O K edges: oxygen vacancies in amorphous In–Ga–Zn oxide (In:Ga:Zn = 1:1:2)", "cell": {"name": "cell 7, site 108", "atoms_with_no_defect": "In18 Ga18 Zn36 O90", "side_Å": 12.91, "film's_density_g/cm³": 5.67}, "charge": "0", "metals_about_the_vacant_site_in_the_perfect_film": "GaZn2", "atoms_within_4_Å_of_the_defect_or_described_below,_by_their_numbers_in_this_cell,_xyz_in_Å": "the vacant site: 0.00 0.00 0.00; Zn 52: 0.17 1.53 -0.45; Ga 35: 0.09 -0.89 -1.35; Zn 58: -1.31 0.61 1.51; O 85: -0.41 2.40 1.33; O 153: -0.94 -2.45 -1.18; O 120: -1.41 2.11 -1.46; O 90: -0.67 -0.22 -2.99; O 84: 1.66 -1.76 -2.06; O 86: 1.72 2.66 -0.80; O 110: -2.82 -0.93 1.38; O 101: 1.56 -1.54 2.45; Zn 67: -2.20 -2.44 0.33; Ga 18: -2.14 0.76 -2.43; O 160: -0.94 -0.47 3.17; Zn 48: 2.72 -2.00 0.96; O 143: 3.50 -0.46 0.09; Ga 21: -0.10 -2.15 2.83; O 106: -3.30 -0.24 -1.40; Zn 51: 1.49 0.10 3.32; O 72: -3.01 1.66 1.43; O 140: -1.15 -3.23 1.79; In 5: 3.51 1.52 -0.90", "about_this_form": ["The perfect film here is a lower form of the cell, to which the search for this defect led.", "The film doesn't go back once this defect is undone, so its changes include a lasting rearrangement."], "O": "atom 90", "is": "the most changed O within 4 Å", "neighbours_(and_how_many_O_each_metal_has)": "Ga at 1.85 Å (4 O), Zn at 1.90 Å (4 O), Ga at 1.93 Å (3 O)", "from_the_defect_Å": 3.07, "in_the_perfect_film": "Ga at 1.87 Å (4 O), Ga at 1.87 Å (4 O), Zn at 1.92 Å (4 O)", "moved_from_there_Å": 0.1, "initial-state_shift_in_r²SCAN_eV": -0.06, "of_which_the_change_from_the_perfect_film_eV": -0.25, "absorption_in_the_perfect_film": {"cross-section_in_Mb_at_every_0.5_eV_from_528_eV": {"r²SCAN, whole hole": "0.00 0.00 0.00 0.00 0.00 0.00 0.01 0.04 0.10 0.24 0.43 0.60 0.74 0.87 0.93 1.00 1.14 1.16 1.13 1.09 0.83 0.65 0.70 0.71 0.63 0.56 0.49 0.41 0.36 0.34 0.35 0.36 0.32 0.27 0.28 0.28 0.30 0.31 0.30 0.30 0.33", "r²SCAN, half a hole": "0.00 0.00 0.00 0.00 0.00 0.01 0.03 0.07 0.15 0.25 0.35 0.45 0.58 0.67 0.75 0.90 1.05 1.18 1.30 1.33 1.14 1.00 1.00 0.96 0.90 0.81 0.68 0.58 0.51 0.48 0.48 0.44 0.36 0.35 0.34 0.35 0.36 0.34 0.33 0.35 0.37", "LAK, whole hole": "0.00 0.00 0.00 0.00 0.00 0.00 0.01 0.05 0.13 0.29 0.48 0.61 0.71 0.82 0.88 0.99 1.15 1.14 1.10 1.04 0.77 0.61 0.66 0.68 0.61 0.55 0.48 0.40 0.35 0.34 0.35 0.34 0.30 0.27 0.27 0.28 0.29 0.30 0.29 0.30 0.33"}, "peaks_in_eV_(and_Mb)": {"r²SCAN, whole hole": "536.3 (1.17), 539.3 (0.73)", "r²SCAN, half a hole": "537.3 (1.35)", "LAK, whole hole": "536.2 (1.17), 539.3 (0.69)"}, "edge_eV": {"r²SCAN, whole hole": 532.53, "r²SCAN, half a hole": 532.5, "LAK, whole hole": 532.4}, "mean_energy_eV": {"r²SCAN, whole hole": 538.57, "r²SCAN, half a hole": 539.03, "LAK, whole hole": 538.52}}, "absorption_with_the_defect": {"cross-section_in_Mb_at_every_0.5_eV_from_528_eV": {"r²SCAN, whole hole": "0.00 0.00 0.00 0.00 0.00 0.01 0.05 0.13 0.23 0.39 0.52 0.56 0.66 0.79 0.85 0.97 1.13 1.03 0.81 0.67 0.66 0.76 0.85 0.86 0.79 0.62 0.47 0.40 0.36 0.35 0.34 0.32 0.30 0.29 0.31 0.33 0.35 0.34 0.32 0.33 0.35", "r²SCAN, half a hole": "0.00 0.00 0.00 0.00 0.02 0.05 0.10 0.17 0.28 0.38 0.42 0.47 0.59 0.70 0.80 0.96 1.12 1.12 0.98 0.81 0.79 0.90 1.06 1.20 1.08 0.83 0.67 0.56 0.50 0.47 0.43 0.38 0.36 0.36 0.39 0.41 0.39 0.36 0.37 0.38 0.38", "LAK, whole hole": "0.00 0.00 0.00 0.00 0.00 0.02 0.07 0.15 0.26 0.43 0.54 0.56 0.66 0.75 0.83 0.98 1.10 0.98 0.76 0.63 0.63 0.73 0.82 0.82 0.76 0.59 0.45 0.38 0.35 0.35 0.33 0.30 0.29 0.29 0.30 0.32 0.34 0.33 0.32 0.33 0.34"}, "peaks_in_eV_(and_Mb)": {"r²SCAN, whole hole": "536.1 (1.14), 539.3 (0.86)", "r²SCAN, half a hole": "536.2 (1.14), 539.5 (1.20), 545.5 (0.41)", "LAK, whole hole": "536.0 (1.10), 539.3 (0.83)"}, "edge_eV": {"r²SCAN, whole hole": 532.08, "r²SCAN, half a hole": 531.88, "LAK, whole hole": 531.97}, "mean_energy_eV": {"r²SCAN, whole hole": 538.63, "r²SCAN, half a hole": 538.95, "LAK, whole hole": 538.56}}, "change_from_the_perfect_film_eV": {"edge": {"r²SCAN, whole hole": -0.46, "r²SCAN, half a hole": -0.62, "LAK, whole hole": -0.43}, "mean energy": {"r²SCAN, whole hole": 0.06, "r²SCAN, half a hole": -0.08, "LAK, whole hole": 0.05}}, "run_times": ["r²SCAN ground state, with core levels and field gradients, in VASP, 2 runs (161 to 162 atoms): 584 to 1,177 s each on 16 vCPUs (AMD EPYC).", "r²SCAN single point with a core hole, and its absorption at that density, in VASP, 2 runs (161 to 162 atoms): 1,916 to 2,400 s each on 16 vCPUs (AMD EPYC, Intel Xeon).", "r²SCAN single point with half a core hole, and its absorption at that density, in VASP, 2 runs (161 to 162 atoms): 2,147 to 2,159 s each on 16 vCPUs (AMD EPYC, Intel Xeon).", "LAK single point with a core hole, and its absorption at that density, in VASP, 2 runs (161 to 162 atoms): 2,219 to 2,855 s each on 16 vCPUs (AMD EPYC, Intel Xeon).", "LAK ground state, with core levels and field gradients, in VASP, 2 runs (161 to 162 atoms): 556 to 578 s each on 16 vCPUs (AMD EPYC, Intel Xeon)."]}